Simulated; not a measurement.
{"formula": "TmHBrCl", "space_group": "P6_3mc", "property": "relaxed structure and formation energy", "method": {"name": "r²SCAN+rVV10", "program": "our DFT code", "known_error": "On layered crystals in our tests, it missed measured formation enthalpies by 0.08 eV per atom and volumes by 1.9% on average. Its competing phases and elements may have used any of our builds. Put on one zero, their energies agreed within 0.13 meV per atom in nine of ten, but about one magnetic run in fifty ended in another state."}, "notes": ["A learned potential took the relaxation's first steps, and DFT finished it. No distortion of lower symmetry was looked for, except any that an order of spins or orbitals brings, so the crystal may be unstable against one.", "The hull is built from a list of measured and predicted phases of these elements, in the same method. Most of those were relaxed by a learned potential and then loosely by DFT, which in a few left the potential's cell as it was.", "The formation energy leaves out zero-point energy, which matters with so much hydrogen.", "Our list of phases has no other structure of this formula, so none was compared.", "Tm is calculated as trivalent, with its 4f electrons held in the core, so their moment and levels are left out. Its PAW file is pslibrary's, regenerated with an added f projector that was set by agreement with VASP.", "Holding 4f in the core leaves false steps in formation energy from one lanthanide to the next. The energy above the hull mostly cancels these steps. A frozen 4f shell overstates the lanthanides' contraction. In our r²SCAN tests against measured cells, insulators' volumes were typically 2% too large with Pr or Nd and 1 to 2% too small with Dy to Tm, against 0.5% too large with Y, La or Lu. Tm's empty 4f level may really lie below the conduction band, and narrow the gap.", "The gap in r²SCAN+rVV10 is usually too narrow, unless a real 4f level lies inside it."], "structure": {"cell": {"a": 3.692, "c": 13.44}, "sites": [["Tm", "2a", 0, 0, 0], ["H", "2b", "1/3", "2/3", 0.0013], ["Br", "2b", "1/3", "2/3", 0.6421], ["Cl", "2b", "1/3", "2/3", 0.3727]], "relaxed_in": "r²SCAN+rVV10", "before_relaxation": {"source": "a calculated one from the Open Quantum Materials Database", "space_group": "P6_3mc", "cell": {"a": 3.728, "c": 14.58}, "sites": [["Tm", "2a", 0, 0, 0], ["H", "2b", "1/3", "2/3", 0.0016], ["Br", "2b", "1/3", "2/3", 0.6316], ["Cl", "2b", "1/3", "2/3", 0.3823]]}}, "values": {"formation_energy_eV_per_atom": -1.928, "energy_above_hull_meV_per_atom": 2, "band_gap_eV": 4.49, "gap_is_direct": true, "least_direct_gap_eV": 4.49, "density_g_per_cm3": 5.97, "volume_Å3_per_atom": 19.83, "magnetic_order_without_4f_moments": "none", "dimensions_of_bonding": 2, "is_polar": true, "nearest_neighbours_Å": {"Tm–H": 2.13, "Tm–Cl": 2.73, "H–Br": 2.85}, "neighbours": {"Tm": "3 H at 2.13 Å, 3 Cl at 2.73 Å and 3 Br at 2.86 Å", "H": "3 Tm at 2.13 Å", "Br": "3 H at 2.85 Å and 3 Tm at 2.86 Å", "Cl": "3 Tm at 2.73 Å"}, "shortest_distances_of_other_pairs_Å": {"Tm–Tm": 3.69}, "lowest_mixture_of_other_formulas": [{"formula": "TmHBr2", "space_group": "P6_3/mmc", "share_of_atoms": 0.5, "formation_energy_eV_per_atom": -1.745, "structure_is_by_analogy": true}, {"formula": "TmHCl2", "space_group": "P6_3/mmc", "share_of_atoms": 0.5, "formation_energy_eV_per_atom": -2.117, "structure_is_from": "OQMD"}], "energy_above_that_mixture_meV_per_atom": 2}, "notes_on_the_results": {"notes": ["Through its 3 H, 3 Br and 3 Cl, Tm shares faces with 6 Tm.", "The strongest bonds, judged by their lengths, form layers, and the shortest contact between those is Br–Cl at 3.76 Å.", "The formation energy is relative to hcp Tm (taken without spin, though weak 5d moments would lower that metal by about 25 meV per atom in r²SCAN with 4f frozen), H₂ molecules, solid Br₂ and Cl₂ molecules.", "No moments survive from a start with parallel spins.", "The band gap is direct, at Γ."]}, "run_times": {"relaxation_and_ground_state": ["The learned potential PET-OMat, first guess at the structure, which DFT may not use (8 atoms): 10 s on 4 vCPUs (Intel Xeon).", "Our DFT code, r²SCAN+rVV10 single point (8 atoms, 72 k-points, spin-polarised): 11 s on 4 vCPUs (Intel Xeon).", "Our DFT code, r²SCAN+rVV10 relaxation, 2 runs (8 atoms, 72 k-points): 9 s (2 steps) and 24 s (8 steps) on 4 vCPUs (Intel Xeon).", "Our DFT code, r²SCAN+rVV10 relaxation (8 atoms, 300 k-points, 3 steps): 9 s on 16 vCPUs (Intel Xeon).", "Our DFT code, r²SCAN+rVV10 single point with band energies, 3 runs (8 atoms, 72 k-points): from 7 s (bands at 13 k-points) to 11 s (bands at 56 k-points) on 4 vCPUs (Intel Xeon), summing to 26 s.", "Together these used 7.7 vCPU-minutes."]}}